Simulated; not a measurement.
{"material": "amorphous SiO₂/largely crystalline HfO₂ with an oxide layer of 75% Li and 25% Ga", "family": "dipole layers between amorphous silica and largely crystalline hafnia", "design": {"dopant": "Li", "codopant": "Ga", "share": 25}, "added_cations_1e14_per_cm2": {"Ga": 1.81, "Li": 5.44}, "method": "Learned potentials made this structure. NEP89 quenched the two films, and PET-MAD relaxed them, and then, with every mass set to 25 u, melted the middle of the stack at 5000 K, held it at 3200 K for 4.5 ps, cooled it to 1400 K in 9 ps and then to 100 K, and relaxed it. r²SCAN at 500 eV (PAW, Γ point, dipole correction) then relaxed it for up to 12 steps, towards 0.12 eV/Å. Atoms tagged 0 stayed where the potentials put them, and those tagged 2 moved as one body. The undoped stacks' and crystalline oxides' values were calculated beforehand in the DFT code, with the same PAW files. A threshold shift is the vacuum step of a blank, which is the same stack with a layer of HfO₂, less this stack's.", "check_against_measurements": "This method missed its check: for six elements, differences between mean shifts were 0.32 V off, where 0.25 was allowed and predicting no change gives 0.44. That supports a large change's direction, and not its size. The other quantities are unchecked. No measured shift was compared for Ga. No measured shift was compared for Li.", "limits": "There is no silicon channel, gate metal or fixed charge, and the layer was put at the interface by hand. The potentials have no explicit long-range electrostatics. PET-MAD's energies favour large dipoles more than r²SCAN's do, so it probably exaggerates differences between layers. The slab's free faces can set its gap. The melt's height is fixed by an assumed volume for each oxide, which the added thickness mostly repeats.", "note": "This is one small glass. Its step scatters from glass to glass by 0.6 to 1.2 V, depending on the layer, so only the mean of many is a prediction. A state's shares are as the DFT code divides it among the atoms, and another division would give other shares.", "zero_of_the_shifts": "The blank only adds HfO₂ to HfO₂, which should shift nothing, yet its vacuum step lies 0.26 ± 0.05 V from that of the stack with no layer, for an unknown cause. So the zero of these shifts is unsure by about that much, and those from the blank were mostly more negative than the measured ones.", "threshold_shift_of_all_cells_V": {"mean": -0.715, "standard_error": 0.075, "cells": 126, "mean_from_the_stack_with_no_layer": -0.449}, "r2SCAN": {"vacuum_step_hafnia_less_silica_eV": -2.728, "slab_gap_eV": 2.141, "highest_filled_state_shares": {"Si": 0.06, "O": 0.92, "Hf": 0.0, "Li": 0.02, "Ga": 0.0}, "lowest_empty_state_shares": {"Si": 0.0, "O": 0.45, "Hf": 0.55, "Li": 0.0, "Ga": 0.0}, "threshold_shift_V": 1.219, "largest_force_left_eV_per_angstrom": 0.109, "dopants": {"Ga": {"effective_coordination_number": 3.88, "oxygen_bond_angstrom": 1.837, "share_of_its_oxygens_on_Si": 0.75, "share_of_its_oxygens_on_Hf": 0.38}, "Li": {"effective_coordination_number": 3.15, "oxygen_bond_angstrom": 1.985, "share_of_its_oxygens_on_Si": 0.59, "share_of_its_oxygens_on_Hf": 0.53}}, "Si_O_Si_bridges": 41, "oxygens_on_one_Si": 14, "O_O_bonds": 0}, "structure_from_the_learned_potentials": {"cell_angstrom": [10.5, 10.5, 28.0], "elements": "Si O O O O O O Si O Si O O Si O Si Si O O O O O O O Si O Si Si Si O Si O O Si O Si O O O Si Si O O O O O O Si Si O O O O O O Si Si O O O O O Si Si O O O O Si O Si O Si O Hf Hf O Hf Hf Hf O O Hf Hf O O Hf Hf O Hf O O O O O O O Hf O Hf Hf O O O Hf O O O O O O Hf O O Hf O O O Hf O O O Hf O O O Hf O Hf O O O O O O O Hf Hf O Hf Hf O O O O O O O Li Li O Li Li Ga Li Li O O Ga", "tags": "00010101010100010110011010101001110000010110100111100011001011001011111012222121222122121121212221111221221122111111122222211221112121211221211111111111111111", "positions_angstrom": [[4.192, 7.309, 6.345], [10.113, 2.678, 7.021], [5.676, 0.878, 5.223], [2.791, 4.943, 11.456], [7.445, 2.252, 6.728], [5.372, 9.792, 12.612], [2.158, 2.069, 6.499], [4.719, 0.58, 13.303], [2.629, 6.923, 6.117], [4.185, 4.656, 10.676], [1.363, 6.406, 8.445], [1.8, 7.258, 10.87], [7.486, 5.762, 8.679], [6.693, 7.176, 8.566], [5.198, 10.013, 6.042], [8.244, 0.31, 9.854], [8.448, 8.192, 6.478], [8.005, 5.369, 10.206], [8.85, 6.407, 12.521], [10.499, 6.681, 6.078], [5.989, 3.708, 5.355], [3.909, 3.244, 9.935], [0.996, 9.126, 9.122], [3.377, 1.341, 7.295], [0.425, 7.209, 15.838], [1.363, 6.176, 6.818], [1.896, 10.362, 13.496], [5.959, 2.256, 6.105], [7.223, 8.249, 11.815], [1.162, 3.162, 7.181], [6.44, 9.789, 7.063], [0.154, 5.163, 11.325], [0.899, 7.632, 9.519], [9.302, 0.333, 11.048], [8.837, 1.728, 7.325], [5.156, 6.067, 5.985], [8.263, 9.516, 8.881], [6.666, 4.734, 7.725], [5.213, 7.354, 9.183], [10.401, 2.164, 14.433], [4.788, 8.552, 5.439], [5.313, 4.363, 11.809], [4.745, 5.916, 9.831], [4.737, 2.256, 7.205], [6.771, 0.159, 10.574], [1.644, 3.34, 8.736], [6.424, 5.077, 6.131], [6.139, 9.335, 11.274], [1.301, 1.114, 14.505], [4.068, 6.182, 14.638], [3.165, 0.627, 12.826], [8.926, 6.031, 7.996], [8.643, 1.626, 8.933], [3.774, 10.405, 6.711], [5.116, 3.449, 13.118], [9.295, 6.076, 10.967], [4.245, 7.67, 7.942], [7.83, 5.786, 5.63], [5.164, 8.544, 10.262], [1.404, 4.589, 6.494], [0.281, 3.341, 13.441], [7.968, 7.659, 13.139], [8.938, 6.659, 6.485], [8.978, 0.225, 6.713], [0.771, 10.066, 12.43], [2.813, 1.052, 8.792], [9.859, 7.302, 10.122], [2.51, 2.39, 9.721], [1.659, 2.076, 11.018], [1.6, 5.969, 11.792], [1.484, 6.27, 13.373], [8.029, 9.513, 7.271], [4.197, 6.637, 18.673], [9.582, 1.494, 22.35], [4.334, 9.328, 21.25], [0.835, 7.889, 22.774], [6.083, 1.493, 22.351], [1.502, 1.21, 16.67], [9.582, 6.744, 22.349], [0.634, 1.605, 18.417], [2.584, 8.211, 20.957], [7.832, 9.331, 21.253], [2.583, 6.741, 22.347], [5.583, 1.185, 17.746], [0.83, 5.448, 22.716], [0.833, 4.077, 21.248], [9.804, 3.231, 18.017], [7.828, 5.45, 22.723], [2.703, 8.507, 18.494], [2.826, 0.087, 17.699], [7.834, 2.643, 22.777], [8.908, 8.85, 13.716], [6.083, 2.963, 20.961], [0.883, 4.148, 19.045], [7.834, 7.892, 22.777], [4.332, 7.889, 22.775], [7.831, 4.08, 21.251], [4.271, 4.03, 19.13], [5.946, 5.129, 18.546], [6.363, 8.371, 18.526], [7.64, 9.847, 19.156], [2.583, 2.961, 20.956], [4.331, 2.64, 22.775], [2.337, 7.202, 15.085], [7.828, 0.201, 22.725], [9.571, 0.242, 20.766], [3.59, 3.426, 13.732], [9.361, 4.979, 17.242], [0.835, 2.639, 22.774], [2.578, 0.237, 20.765], [3.823, 4.142, 15.615], [2.486, 5.348, 16.534], [4.537, 9.235, 19.11], [4.598, 10.255, 16.701], [2.988, 2.618, 16.511], [7.184, 6.629, 18.511], [0.893, 9.355, 19.159], [0.833, 9.327, 21.249], [9.582, 8.215, 20.962], [6.078, 0.24, 20.765], [0.83, 0.198, 22.718], [4.333, 4.078, 21.248], [2.579, 5.486, 20.764], [8.591, 1.508, 18.133], [6.036, 8.922, 16.731], [6.083, 6.741, 22.35], [6.077, 5.49, 20.763], [6.852, 1.518, 19.085], [10.402, 2.612, 16.045], [9.078, 8.391, 17.632], [4.333, 0.198, 22.721], [5.92, 4.114, 14.352], [6.084, 8.214, 20.962], [2.305, 9.059, 14.311], [9.57, 5.49, 20.764], [10.132, 6.753, 17.553], [9.729, 10.205, 18.35], [9.582, 2.965, 20.962], [2.583, 1.492, 22.348], [2.648, 5.247, 18.573], [4.332, 5.447, 22.72], [7.098, 7.064, 14.354], [7.448, 3.638, 19.019], [1.406, 6.882, 18.539], [5.511, 1.906, 12.827], [4.702, 0.456, 14.908], [9.206, 1.212, 13.967], [9.758, 8.875, 15.55], [2.177, 2.652, 12.755], [0.058, 10.28, 16.562], [10.345, 5.203, 13.631], [0.907, 10.459, 10.427], [9.485, 10.339, 12.784], [2.36, 1.406, 19.323], [0.181, 3.146, 11.449], [5.5, 5.017, 16.609], [3.248, 8.34, 16.617], [5.869, 5.915, 14.894]]}, "structure_after_r2SCAN": {"cell_angstrom": [10.5, 10.5, 28.0], "elements": "Si O O O O O O Si O Si O O Si O Si Si O O O O O O O Si O Si Si Si O Si O O Si O Si O O O Si Si O O O O O O Si Si O O O O O O Si Si O O O O O Si Si O O O O Si O Si O Si O Hf Hf O Hf Hf Hf O O Hf Hf O O Hf Hf O Hf O O O O O O O Hf O Hf Hf O O O Hf O O O O O O Hf O O Hf O O O Hf O O O Hf O O O Hf O Hf O O O O O O O Hf Hf O Hf Hf O O O O O O O Li Li O Li Li Ga Li Li O O Ga", "tags": "00010101010100010110011010101001110000010110100111100011001011001011111012222121222122121121212221111221221122111111122222211221112121211221211111111111111111", "positions_angstrom": [[4.192, 7.309, 6.345], [10.113, 2.678, 7.021], [5.676, 0.878, 5.223], [2.869, 4.896, 11.456], [7.445, 2.252, 6.728], [5.529, 9.671, 12.662], [2.158, 2.069, 6.499], [4.853, 0.489, 13.265], [2.629, 6.923, 6.117], [4.241, 4.619, 10.637], [1.363, 6.406, 8.445], [1.862, 7.223, 10.85], [7.486, 5.762, 8.679], [6.693, 7.176, 8.566], [5.198, 10.013, 6.042], [8.295, 0.302, 9.859], [8.448, 8.192, 6.478], [8.042, 5.349, 10.194], [8.941, 6.32, 12.504], [10.499, 6.681, 6.078], [5.989, 3.708, 5.355], [3.939, 3.226, 9.881], [1.038, 9.115, 9.124], [3.377, 1.341, 7.295], [0.66, 7.049, 15.831], [1.363, 6.176, 6.818], [2.041, 10.268, 13.441], [5.959, 2.256, 6.105], [7.34, 8.17, 11.76], [1.162, 3.162, 7.181], [6.44, 9.789, 7.063], [0.228, 5.109, 11.293], [0.938, 7.624, 9.519], [9.39, 0.312, 11.024], [8.837, 1.728, 7.325], [5.156, 6.067, 5.985], [8.263, 9.516, 8.881], [6.666, 4.734, 7.725], [5.213, 7.354, 9.183], [10.556, 2.06, 14.411], [4.788, 8.552, 5.439], [5.396, 4.281, 11.731], [4.771, 5.905, 9.822], [4.737, 2.256, 7.205], [6.845, 0.124, 10.621], [1.644, 3.34, 8.736], [6.424, 5.077, 6.131], [6.24, 9.267, 11.272], [1.477, 1.042, 14.445], [4.242, 6.057, 14.565], [3.313, 0.51, 12.755], [8.926, 6.031, 7.996], [8.643, 1.626, 8.933], [3.774, 10.405, 6.711], [5.25, 3.346, 13.025], [9.358, 6.021, 10.936], [4.245, 7.67, 7.942], [7.83, 5.786, 5.63], [5.201, 8.523, 10.288], [1.404, 4.589, 6.494], [0.399, 3.268, 13.442], [8.083, 7.593, 13.091], [8.938, 6.659, 6.485], [8.978, 0.225, 6.713], [0.899, 9.972, 12.393], [2.813, 1.052, 8.792], [9.909, 7.281, 10.14], [2.527, 2.392, 9.708], [1.713, 2.06, 11.024], [1.669, 5.922, 11.75], [1.586, 6.206, 13.342], [8.029, 9.513, 7.271], [4.549, 6.433, 18.59], [9.836, 1.312, 22.281], [4.589, 9.145, 21.18], [1.09, 7.706, 22.704], [6.337, 1.31, 22.281], [1.72, 1.095, 16.607], [9.836, 6.561, 22.28], [0.863, 1.457, 18.364], [2.838, 8.029, 20.887], [8.086, 9.148, 21.183], [2.838, 6.558, 22.277], [5.82, 1.018, 17.698], [1.084, 5.266, 22.646], [1.088, 3.895, 21.178], [9.997, 3.074, 17.99], [8.082, 5.268, 22.653], [2.921, 8.389, 18.417], [3.051, -0.051, 17.618], [8.088, 2.46, 22.707], [9.044, 8.764, 13.67], [6.338, 2.781, 20.892], [1.138, 4.0, 18.978], [8.089, 7.71, 22.708], [4.587, 7.707, 22.706], [8.086, 3.898, 21.181], [4.529, 3.848, 19.074], [6.183, 4.971, 18.455], [6.562, 8.171, 18.461], [7.865, 9.645, 19.086], [2.838, 2.778, 20.886], [4.585, 2.457, 22.706], [2.532, 7.09, 15.01], [8.083, 0.019, 22.656], [9.826, 0.059, 20.696], [3.74, 3.301, 13.681], [9.6, 4.818, 17.194], [1.09, 2.457, 22.705], [2.833, 0.054, 20.695], [4.03, 4.008, 15.55], [2.714, 5.222, 16.482], [4.753, 9.069, 19.056], [4.828, 10.108, 16.632], [3.201, 2.524, 16.517], [7.44, 6.453, 18.453], [1.13, 9.203, 19.097], [1.088, 9.145, 21.179], [9.836, 8.033, 20.892], [6.333, 0.058, 20.696], [1.084, 0.016, 22.648], [4.587, 3.896, 21.178], [2.834, 5.304, 20.694], [8.819, 1.309, 18.054], [6.252, 8.763, 16.677], [6.338, 6.558, 22.28], [6.332, 5.307, 20.694], [7.1, 1.32, 19.02], [10.587, 2.466, 16.029], [9.348, 8.206, 17.58], [4.588, 0.016, 22.651], [6.092, 3.998, 14.243], [6.338, 8.031, 20.892], [2.462, 8.979, 14.286], [9.825, 5.308, 20.695], [10.399, 6.57, 17.543], [9.966, 10.034, 18.258], [9.837, 2.782, 20.892], [2.838, 1.309, 22.278], [2.907, 5.07, 18.499], [4.587, 5.265, 22.65], [7.208, 7.009, 14.31], [7.746, 3.453, 18.965], [1.697, 6.724, 18.509], [5.647, 1.802, 12.752], [4.83, 0.402, 14.877], [9.365, 1.105, 13.951], [9.98, 8.686, 15.5], [2.263, 2.619, 12.732], [0.31, 10.121, 16.493], [10.459, 5.119, 13.6], [1.02, 10.44, 10.393], [9.615, 10.256, 12.734], [2.6, 1.229, 19.243], [0.216, 3.091, 11.457], [5.73, 4.856, 16.52], [3.484, 8.192, 16.558], [6.04, 5.788, 14.803]]}, "run_times": ["melt and quench of 2 cells with the learned potential PET-MAD, 64 runs (158 atoms): 2,067 to 6,569 s each on 4 vCPUs (AMD EPYC, Intel Xeon).", "r²SCAN relaxation, 126 runs (158 atoms): 96 to 869 s each on 16 vCPUs (AMD EPYC, Intel Xeon).", "HSE06 single point, 4 runs (158 atoms): 362 to 880 s each on 16 vCPUs (AMD EPYC, Intel Xeon)."]}